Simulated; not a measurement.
{"formula": "KNb4O5F", "space_group": "P4/mmm", "property": "band gap", "method": {"name": "HSE06, without phonons or spin–orbit coupling", "program": "dft", "known_error": "In our tests HSE06 closed several narrow gaps, of up to 0.3 eV, and an optical one of 0.75 eV. A zero can also be false where the real crystal has a lower symmetry."}, "notes": ["The calculation keeps the crystal's symmetry, so it could miss a gap that needs orbitals or charges to order, or atoms to pair."], "values": {"band_gap_eV": 0.0}, "structure": {"cell": {"a": 4.162, "c": 8.38}, "sites": [["K", "1a", 0, 0, 0], ["Nb", "2e", 0, 0.5, 0.5], ["Nb", "2h", 0.5, 0.5, 0.2619], ["O", "1b", 0, 0, 0.5], ["O", "4i", 0, 0.5, 0.2493], ["F", "1c", 0.5, 0.5, 0]], "relaxed_in": "r²SCAN", "starting_structure": "a measured one from the Crystallography Open Database"}, "ground_state": {"method": "r²SCAN", "program": "dft", "energy_above_hull_meV_per_atom": 0, "band_gap_eV": 0.0, "magnetic_order": "none"}, "run_times": {"this_property": ["HSE06 single point with band energies (11 atoms, 128 k-points, bands at 2 k-points): 29 s on 16 vCPUs (AMD EPYC).", "HSE06 single point (11 atoms, 128 k-points): 32 s on 16 vCPUs (AMD EPYC).", "Together these used 16 vCPU-minutes."]}}